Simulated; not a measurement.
{"formula": "SbBO3", "space_group": "Cc", "property": "electric field gradients and quadrupole couplings", "method": {"name": "r²SCAN+rVV10", "program": "dft", "known_error": "In our tests on 74 crystals, 83 quadrupole couplings of various elements lay typically 10% from the measured ones, and within 25% four times in five, though small ones can be far off."}, "notes": ["The gradients are for atoms at rest. Vzz is the tensor's principal value of largest size. A coupling is the size of eQVzz/h, for the isotope's tabulated quadrupole moment Q (Stone, IAEA, INDC(NDS)-0833, 2021). A site's number counts its element's sites in the structure's order.", "Spin–orbit coupling is left out, which can move the gradients at and beside Sb. In our tests it moved some heavy elements' by next to nothing, and Bi's in Bi₂Se₃ by over half.", "The remaining notes are on the crystal's structure and ground state.", "The gap in r²SCAN+rVV10 is typically 20 to 30% too narrow, by our tests."], "caution": "Some of these results are doubtful; see the notes after them.", "structure": {"cell": {"a": 4.904, "b": 8.783, "c": 6.389, "beta": 96.12}, "sites": [["Sb", "4a", 0, 0.1587, 0], ["B", "4a", 0.0065, 0.473, 0.8324], ["O", "4a", 0.0665, 0.3219, 0.7949], ["O", "4a", 0.1972, 0.4188, 0.2935], ["O", "4a", 0.2555, 0.0073, 0.894]], "relaxed_in": "r²SCAN+rVV10", "starting_structure": "a calculated one from the Alexandria database"}, "values": {"sites": {"Sb": {"Vzz_1e21_V_per_m2": -31.2, "asymmetry": 0.07, "Vzz_axis": "at 51° to its shortest bond (to O)", "isotope": "121Sb", "quadrupole_coupling_size_MHz": 409, "highest_NQR_line_MHz": 123}, "B": {"Vzz_1e21_V_per_m2": 2.63, "asymmetry": 0.03, "isotope": "11B", "quadrupole_coupling_size_MHz": 2.58, "highest_NQR_line_MHz": 1.29}, "O1": {"Vzz_1e21_V_per_m2": 8.07, "asymmetry": 0.92, "isotope": "17O", "quadrupole_coupling_size_MHz": 4.99, "highest_NQR_line_MHz": 1.34}, "O2": {"Vzz_1e21_V_per_m2": -9.33, "asymmetry": 0.84, "isotope": "17O", "quadrupole_coupling_size_MHz": 5.78, "highest_NQR_line_MHz": 1.57}, "O3": {"Vzz_1e21_V_per_m2": 9.24, "asymmetry": 0.44, "isotope": "17O", "quadrupole_coupling_size_MHz": 5.72, "highest_NQR_line_MHz": 1.66}}}, "ground_state": {"method": "r²SCAN+rVV10", "program": "dft", "energy_above_hull_meV_per_atom": 93, "magnetic_order": "none"}, "notes_on_the_results": {"notes": ["Among the atoms of Sb, Vzz lies along 2 different directions.", "By Löwdin's projections, Sb's p orbital along the axis of Vzz holds 0.75 electrons, and the two across it 0.47 each on average. These counts move charge from anions to cations, so they compare only between sites with like neighbours, and to about 0.03 electron. In our tests such counts followed large changes of a gradient, but not always those of about 10%.", "Where the asymmetry is near 1, Vzz's sign and axis say little.", "The remaining notes are on the crystal's structure and ground state.", "Another structure of this formula, one built by analogy with a form of BiBO₃, in space group P2_1/c, lies 59 meV per atom below the crystal."]}, "run_times": {"this_property": ["r²SCAN+rVV10 single point with electric field gradients (10 atoms, 320 k-points): 11 s on 16 vCPUs (AMD EPYC).", "r²SCAN+rVV10 single point (10 atoms, 320 k-points): 10 s on 16 vCPUs (AMD EPYC).", "Together these used 5.6 vCPU-minutes."]}}